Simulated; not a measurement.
{"formula": "W2MoS6", "space_group": "P3m1", "property": "Seebeck coefficient against doping and temperature", "of": {"carriers": "holes"}, "method": {"name": "Boltzmann equation at a constant relaxation time, on HSE06's bands with spin–orbit coupling, as our own script fitted them to its levels and r²SCAN's", "program": "The DFT code and BoltzTraP2 26.3.1", "known_error": "In our tests on 16 doped crystals with gaps under 1 eV in r²SCAN, it missed 66 measured coefficients by 20 μV/K in the median, and nine in ten by under 70. Our checks add no k-points between the lines that a note describes, so a value can occasionally be off by several times what they show, above all where many bands cross near an edge, as in a supercell."}, "notes": ["Each mass is that of one parabolic band with as many holes and the same conductivity or Seebeck coefficient.", "The values without an axis are for grains of all orientations side by side.", "While one sign of carrier conducts, the coefficient depends on how the relaxation time changes with energy, and not on its length. The second set of values has scattering in proportion to the density of states, which in doped crystals missed measurements by more, nearly always falling short, and sometimes had the wrong sign.", "Doping only moves the Fermi level in the static crystal's bands, which is crude at 10²¹ per cm³. Phonon drag and polarons are left out, and whether the crystal can be so doped or so heated isn't calculated."], "caution": "The crystal's structure or ground state is in some doubt; see the notes after the results.", "values": {"net_doping_per_cm3": [1e+18, 1e+19, 1e+20, 1e+21], "seebeck_coefficient_microvolt_per_K": {"300 K": [456, 261, 89, 33], "600 K": [536, 339, 153, 61], "900 K": [593, 396, 209, 85]}, "seebeck_coefficient_with_scattering_by_density_of_states_microvolt_per_K": {"300 K": [418, 228, 84, 16], "600 K": [510, 314, 132, 23], "900 K": [552, 355, 163, 30]}, "seebeck_coefficient_by_axis_microvolt_per_K": {"a": {"300 K": [466, 271, 95, 31], "600 K": [544, 346, 157, 59], "900 K": [596, 399, 209, 84]}, "c": {"300 K": [402, 203, 12, 52], "600 K": [463, 265, 86, 74], "900 K": [549, 355, 203, 92]}}, "conductivity_over_relaxation_time_1e18_per_ohm_m_s": {"300 K": [0.033, 0.33, 3.0, 34], "600 K": [0.031, 0.3, 2.9, 33], "900 K": [0.03, 0.3, 3.0, 31]}, "conductivity_over_relaxation_time_by_axis_1e18_per_ohm_m_s": {"a": {"300 K": [0.042, 0.42, 4.2, 45], "600 K": [0.042, 0.42, 4.2, 44], "900 K": [0.042, 0.42, 4.2, 43]}, "c": {"300 K": [0.016, 0.14, 0.6, 11], "600 K": [0.0084, 0.08, 0.47, 9.9], "900 K": [0.0062, 0.06, 0.47, 8.5]}}, "undoped_seebeck_coefficient_microvolt_per_K": {"600 K": -212, "900 K": -120}, "undoped_seebeck_coefficient_with_scattering_by_density_of_states_microvolt_per_K": {"600 K": 91, "900 K": 178}, "undoped_seebeck_coefficient_by_axis_microvolt_per_K": {"a": {"600 K": -264, "900 K": -137}, "c": {"600 K": 876, "900 K": 243}}, "undoped_conductivity_over_relaxation_time_1e18_per_ohm_m_s": {"600 K": 9.9e-06, "900 K": 0.0013}, "undoped_conductivity_over_relaxation_time_by_axis_1e18_per_ohm_m_s": {"a": {"600 K": 1.4e-05, "900 K": 0.0019}, "c": {"600 K": 1.3e-06, "900 K": 0.00018}}, "undoped_carriers_of_each_sign_per_cm3": {"600 K": 140000000000000.0, "900 K": 2e+16}, "fermi_level_below_the_valence_band_top_eV": {"300 K": [-0.07, -0.01, 0.09, 0.46], "600 K": [-0.2, -0.08, 0.08, 0.45], "900 K": [-0.35, -0.17, 0.04, 0.43]}, "conductivity_mass_in_electron_masses": {"300 K": [0.85, 0.86, 0.95, 0.83], "600 K": [0.92, 0.92, 0.96, 0.86], "900 K": [0.94, 0.94, 0.95, 0.9]}, "seebeck_mass_in_electron_masses": {"300 K": [0.75, 0.75, 0.68, 1.1], "600 K": [0.7, 0.7, 0.68, 1.0], "900 K": [0.73, 0.73, 0.75, 1.0]}, "highest_power_factor_over_relaxation_time_1e10_W_per_m_K2_s": {"300 K": 4.9, "600 K": 14, "900 K": 24}, "doping_at_that_power_factor_per_cm3": {"300 K": 7e+20, "600 K": 7e+20, "900 K": 7e+20}, "seebeck_coefficient_at_that_power_factor_microvolt_per_K": {"300 K": 48, "600 K": 77, "900 K": 102}, "with_a_coefficient_of_at_least_100_microvolt_per_K": {"highest_power_factor_over_relaxation_time_1e10_W_per_m_K2_s": {"300 K": 2.9, "600 K": 7.4}, "doping_at_that_power_factor_per_cm3": {"300 K": 4e+19, "600 K": 3e+20}, "seebeck_coefficient_at_that_power_factor_microvolt_per_K": {"300 K": 155, "600 K": 100}}, "gap_of_these_bands_eV": 1.35}, "structure": {"cell": {"a": 3.17, "c": 19.295}, "sites": [["W", "1a", 0, 0, 0], ["W", "1b", "1/3", "2/3", 0.3237], ["Mo", "1a", 0, 0, 0.6467], ["S", "1a", 0, 0, 0.2427], ["S", "1a", 0, 0, 0.4047], ["S", "1b", "1/3", "2/3", 0.081], ["S", "1b", "1/3", "2/3", 0.566], ["S", "1b", "1/3", "2/3", 0.7274], ["S", "1b", "1/3", "2/3", 0.919]], "relaxed_in": "r²SCAN+rVV10", "starting_structure": "a calculated one from the Alexandria database"}, "ground_state": {"method": "r²SCAN+rVV10", "program": "dft", "energy_above_hull_meV_per_atom": 8, "magnetic_order": "none"}, "notes_on_the_results": {"notes": ["The bands are r²SCAN's, corrected by a fit to HSE06's own levels at 41 k-points. Near the edges the fit misses a point that is left out of it by about 5 meV, on average.", "The bands have a gap of 1.35 eV, against a gap of 1.00 eV in r²SCAN with spin–orbit coupling.", "The sums count the calculated bands' states within 1.2 eV of the band edges, with BoltzTraP2's limit on the Fermi function's argument (fd._FD_XMAX) set to 60. For the second set, our script finds the mean squared velocity at each energy in bins of 0.005 meV, on up to eight randomly shifted k-meshes.", "BoltzTraP2 interpolated the bands from 392 k-points that symmetry leaves distinct, and misses further points near the edges by about 9 meV. The crystal's lattice planes lie up to 19.3 Å apart, so each k-point near a band edge was put on a line of 16 across the zone, at right angles to those planes. As a check, the sums were repeated with lines of half as many, and with a Fourier series that is smoother from one line to the next, each time with other random shifts. That changes the given tables of Seebeck coefficients and conductivities by 4% or less, with a coefficient's size taken as at least 86 μV/K and at most 500.", "The undoped values hang on the gap, and the coefficient above all on the assumption that electrons and holes have the same relaxation time. At 600 and 900 K the two sets disagree even in its sign, so the bands alone don't settle it. At 600 and 900 K they hold only for a perfect crystal, since a real one's defects can outnumber so few carriers. At 300 K so few carriers cross the gap that they aren't given.", "The highest power factor is sought among the dopings of 10¹⁷ to 10²¹ per cm³ that give the coefficient the carriers' own sign, and leave the Fermi level within 0.5 eV of the gap. At 300 and 600 K its coefficient is under 100 μV/K in size, so the carriers' own conduction of heat would leave a poor thermoelectric.", "The remaining notes are on the crystal's structure and ground state.", "At its size, the gap in r²SCAN+rVV10 is typically 20 to 40% too narrow, by our tests, and can be under half the real one."]}, "run_times": {"this_property": ["r²SCAN single point, 2 runs (9 atoms): 13 s (98 k-points) and 17 s (288 k-points) on 4 vCPUs (AMD EPYC).", "r²SCAN single point with band energies, 2 runs (9 atoms, 98 k-points): 8 s (bands at 16 k-points) and 17 s (bands at 72 k-points) on 4 vCPUs (AMD EPYC).", "r²SCAN+SOC single point with band energies, 3 runs (9 atoms, 98 k-points): from 10 s (bands at 38 k-points) to 44 s (bands at 72 k-points) on 16 vCPUs, summing to 67 s.", "r²SCAN+SOC single point with band energies, 2 runs (9 atoms, 98 k-points): 26 s (bands at 4 k-points) and 30 s (bands at 7 k-points) on 4 vCPUs (Intel Xeon).", "Gaussian-process model of a hybrid's correction to the bands, 3 runs: 1 to 2 s each on 4 vCPUs (AMD EPYC), summing to 4 s.", "HSE06+SOC single point with band energies, 2 runs (9 atoms, 36 k-points, light settings): 3.5 min (bands at 15 k-points) and 6.7 min (bands at 19 k-points) on 16 vCPUs (Intel Xeon).", "r²SCAN+SOC single point with band energies, 2 runs (9 atoms, 98 k-points): 36 s (bands at 158 k-points) and 39 s (bands at 159 k-points) on 16 vCPUs (Intel Xeon).", "BoltzTraP2, band interpolation and Boltzmann transport, 3 runs (9 atoms, 14 bands): from 18 s (200 irreducible k-points) to 49 s (392 irreducible k-points) on 4 vCPUs (AMD EPYC), summing to 1.9 min.", "Together these used 3.6 vCPU-hours."]}}